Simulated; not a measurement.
{"formula": "K3Bi2InS6", "space_group": "C2/m", "property": "band gap", "method": {"name": "HSE06, without phonons or spin–orbit coupling, but for the values that name the coupling", "program": "dft", "known_error": "In our tests on 56 compounds of Tl, Pb or Bi, HSE06 without spin–orbit coupling missed the measured gap by 0.5 eV on average, and was usually too wide."}, "notes": ["The change that spin–orbit coupling makes to the gap is from HSE06 made self-consistent with it.", "In our tests on 16 gaps under 4 eV, HSE06 with the coupling was 0.2 eV narrower than measured on average, and it can be 1 eV narrower in an ionic crystal.", "Coordinates of k are in the reciprocal axes of the conventional cell."], "values": {"band_gap_eV": 2.48, "gap_type": "indirect", "valence_top_at": "zone-boundary point k = (0.5, 0.5, −0.5)", "conduction_bottom_at": "zone-boundary point k = (0, 0, 0.5)", "least_direct_gap_eV": 2.53, "least_direct_gap_at": "zone-boundary point k = (0, 0, 0.5)", "band_gap_with_spin_orbit_eV": 1.94, "least_direct_gap_with_spin_orbit_eV": 1.99}, "structure": {"cell": {"a": 7.001, "b": 12.124, "c": 7.665, "beta": 107.79}, "sites": [["K", "2a", 0, 0, 0], ["K", "4g", 0, 0.3285, 0], ["Bi", "4h", 0, 0.166, 0.5], ["In", "2d", 0, 0.5, 0.5], ["S", "4i", 0.2537, 0, 0.7084], ["S", "8j", 0.227, 0.3419, 0.7069]], "relaxed_in": "r²SCAN+rVV10", "starting_structure": "a calculated one from the Alexandria database"}, "ground_state": {"method": "r²SCAN+rVV10", "program": "dft", "energy_above_hull_meV_per_atom": 12, "band_gap_eV": 2.11, "band_gap_with_spin_orbit_eV": 1.6, "magnetic_order": "none"}, "run_times": {"this_property": ["HSE06 single point with band energies, 2 runs (12 atoms): 15 s (18 k-points, bands at 2 k-points) and 23 s (36 k-points, bands at 5 k-points) on 16 vCPUs (Intel Xeon).", "HSE06+SOC single point with band energies (12 atoms, 18 k-points, bands at 2 k-points): 45 s on 16 vCPUs (AMD EPYC).", "Together these used 22 vCPU-minutes."]}}